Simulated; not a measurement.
{"formula": "Ba4O3", "space_group": "P-43m", "property": "relaxed structure and formation energy", "method": {"name": "r²SCAN+rVV10", "program": "dft", "known_error": "On compounds with a large volume per atom in our tests, it missed measured formation enthalpies by 0.06 eV per atom and volumes by 1.7% on average. Its competing phases and elements may have used any of our builds. Put on one zero, their energies agreed within 0.13 meV per atom in nine of ten, but about one magnetic run in fifty ended in another state."}, "notes": ["A learned potential took the relaxation's first steps, and DFT finished it. No distortion of lower symmetry was looked for, except any that an order of spins or orbitals brings, so the crystal may be unstable against one.", "The hull is built from a list of measured and predicted phases of these elements, in the same method. Most of those were relaxed by a learned potential and then loosely by DFT, which in a few left the potential's cell as it was.", "The formation energy is relative to bcc Ba and O₂ molecules."], "caution": "Some of these results are doubtful; see the notes after them.", "values": {"formation_energy_eV_per_atom": -2.303, "energy_above_hull_meV_per_atom": 123, "cohesive_energy_eV_per_atom": 4.8, "band_gap_eV": 0.32, "gap_is_direct": false, "least_direct_gap_eV": 0.54, "density_g_per_cm3": 4.53, "volume_Å3_per_atom": 31.31, "magnetic_order": "none", "dimensions_of_bonding": 3, "is_polar": false, "nearest_neighbours_Å": {"Ba–O": 2.56}, "neighbours": {"Ba": "3 O at 2.56 Å [BaO₃, with angles of 113°]", "O": "4 Ba at 2.56 Å"}, "shortest_distances_of_other_pairs_Å": {"Ba–Ba": 3.97}, "lowest_mixture_of_other_formulas": [{"formula": "BaO", "space_group": "Fm-3m", "share_of_atoms": 0.857, "formation_energy_eV_per_atom": -2.831, "structure_is_from": "the Materials Project"}, {"formula": "Ba", "share_of_atoms": 0.143}], "energy_above_that_mixture_meV_per_atom": 123}, "structure": {"cell": {"a": 6.029}, "sites": [["Ba", "4e", 0.2673, 0.2673, 0.2673], ["O", "3c", 0, 0.5, 0.5]], "relaxed_in": "r²SCAN+rVV10", "before_relaxation": {"source": "a calculated one from the Alexandria database", "space_group": "P-43m", "cell": {"a": 6.131}, "sites": [["Ba", "4e", 0.2669, 0.2669, 0.2669], ["O", "3c", 0, 0.5, 0.5]]}}, "notes_on_the_results": {"notes": ["With a gap as narrow as this crystal's, r²SCAN+rVV10 can put the wrong valley lowest, as it does in Ge.", "Through its 3 O, Ba shares corners with 9 Ba (Ba–O–Ba 102 to 113°).", "Another structure of this formula, one from Alexandria in space group R-3m, lies 79 meV per atom below the crystal. That structure has a formation energy of −2.382 eV per atom and 25.8 Å³ per atom, and is listed with 7 atoms in its primitive cell. On its own mesh of k-points, that structure's gap is zero in r²SCAN+rVV10.", "No moments survive from a start with parallel spins.", "The band gap is indirect, from M to X. The least direct gap lies at a point near k = (0.5, 0.28, 0). Here k is in the reciprocal axes of the conventional cell.", "In r²SCAN+rVV10, a gap as narrow as this crystal's is often half the real one, or less."]}, "run_times": {"relaxation_and_ground_state": ["The learned potential PET-MAD, first guess at the structure, which DFT may not use (7 atoms): 15 s on 4 vCPUs (AMD EPYC).", "r²SCAN+rVV10 single point, 2 runs (7 atoms): 8 s (256 k-points) and 9 s (54 k-points, spin-polarised) on 4 vCPUs (AMD EPYC).", "r²SCAN+rVV10 relaxation (7 atoms, 5×5×5 k-mesh, 5 steps): 11 s on 4 vCPUs (AMD EPYC).", "r²SCAN+rVV10 single point with band energies, 3 runs (7 atoms, 5×5×5 k-mesh): from 8 s (bands at 10 k-points) to 12 s (bands at 28 k-points) on 4 vCPUs (AMD EPYC), summing to 31 s.", "Together these used 4.9 vCPU-minutes."]}}